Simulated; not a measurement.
{"formula": "Tl2Hg2NiCl8", "space_group": "C2/m", "property": "Bader charges", "method": {"name": "r²SCAN+U+rVV10 (U = 2.4 eV on Ni), with Bader's analysis of the density", "program": "our DFT code", "known_error": "In our tests on over 100 crystals, our DFT code's and VASP's mean charges of an element differed by 0.01 e in the median, and by about 0.3 e at most, in perchlorates, where our DFT code's match a calculation with all the electrons."}, "notes": ["Sites are numbered by element in the order of the structure's list, and are given only where an element's atoms differ by 0.05 e or more.", "A Bader charge is not an oxidation state: in a salt it's usually smaller, and in an alloy it also counts how the atoms share the space.", "Our own script averages the atoms' charges, and gives any maximum of the density on a bond between two like atoms of a non-metal or metalloid to those atoms.", "The values leave out spin–orbit coupling.", "The remaining notes are on the crystal's structure and ground state.", "In our tests on five chlorides and bromides, the gap in r²SCAN with a U was up to 1.5 eV too narrow.", "r²SCAN+U+rVV10 can choose the wrong magnetic order, or give one to a crystal that really has none."], "caution": "The crystal's structure or ground state is in some doubt; see the notes after the results.", "structure": {"cell": {"a": 11.332, "b": 6.835, "c": 9.011, "beta": 106.37}, "sites": [["Tl", "4i", 0.4022, 0, 0.1668], ["Hg", "4i", 0.1407, 0, 0.3923], ["Ni", "2a", 0, 0, 0], ["Cl", "4i", 0.0733, 0, 0.7264], ["Cl", "4i", 0.35, 0, 0.5189], ["Cl", "8j", 0.1421, 0.2391, 0.1223]], "relaxed_in": "r²SCAN+U+rVV10 (U = 2.4 eV on Ni)", "starting_structure": "a calculated one, made by putting other elements into a structure from the Materials Project or the Crystallography Open Database and relaxing it with the learned potential PET-OMat"}, "values": {"mean_charges_e": {"Tl": 0.77, "Hg": 0.89, "Ni": 1.16, "Cl": -0.56}, "charges_of_unlike_sites_e": {"Cl1": -0.48, "Cl2": -0.48, "Cl3": -0.64}, "mean_basin_volumes_Å3": {"Tl": 28.4, "Hg": 22.8, "Ni": 10.9, "Cl": 27.7}}, "ground_state": {"method": "r²SCAN+U+rVV10", "program": "our DFT code", "energy_above_hull_meV_per_atom": 39, "magnetic_order": "antiferromagnetic"}, "notes_on_the_results": {"notes": ["The remaining notes are on the crystal's structure and ground state.", "The crystal's strongest bonds, judged by their lengths, formed layers before its relaxation, and now form a three-dimensional network."]}, "run_times": {"this_property": ["Our DFT code, r²SCAN+U+rVV10 single point with Bader charges (26 atoms, 72 k-points, spin-polarised): 3.8 min on 16 vCPUs (Intel Xeon)."]}}